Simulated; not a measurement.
{"formula": "CaAu2Al4Si", "space_group": "P4/nmm", "property": "optical response and colour of a metal", "method": {"name": "r²SCAN", "program": "dft", "known_error": "In our tests on 21 metals, its reflectance near 633 nm missed the measured one by 4 percentage points in the median, but by 19 to 28 in copper, TiN and AuAl₂, and in an earlier test by 38 in VN."}, "notes": ["The spectrum is that of independent particles, without local fields or spin–orbit coupling. The free electrons' damping isn't calculated, but taken as 0.1 eV. The transitions between bands are smeared by 0.1 eV, and their lifetimes, which would smooth peaks and dips, are left out.", "A reflectance is a flat surface's at normal incidence, and the colour is that of its mirror reflection in daylight. They and ε are means over polarisations. The film is free-standing and has that mean ε, and the sunlight is AM1.5G. The sphere is far smaller than the wavelength, and a value for a range is a mean over photon energy. The dip is the lowest clear local minimum from 390 to 750 nm, and its place is only rough.", "r²SCAN puts the filled d bands of Au too high, so any transitions from them begin too low, in a true metal by some tenths of an eV.", "The lowest plasmon is taken as the first energy at which ε₁ rises through zero with an ε₂ under 2, or under 5 if that zero is sharp. The strongest peak of energy loss can lie far higher. Over 8 eV ε₁ often grazes zero, so the plasmon can be many eV wide, and another zero could have counted. Its energy hasn't been tested against measurement."], "values": {"unscreened_plasma_energy_of_free_electrons_eV": 4.57, "least_unscreened_plasma_energy_over_polarisations_eV": 3.95, "polarisation_of_plasmon_and_onset": "across c", "lowest_plasmon_eV": 14.11, "interband_onset_eV": null, "reflectance_percent": {"450 nm": 48, "550 nm": 44, "633 nm": 42, "650 nm": 42}, "permittivity_at_633_nm": {"ε1": 4.4, "ε2": 14}, "dip_in_reflectance": {"wavelength_nm": 670, "reflectance_percent": 41}, "interband_ε2": {"0.5 eV": 69, "0.75 eV": 47, "1 eV": 25, "1.25 eV": 18, "1.5 eV": 13, "2 eV": 14, "3 eV": 19, "5 eV": 6.5}, "colour_CIELAB": {"L*": 73, "a*": -1, "b*": -4, "C*": 4}, "sunlight_absorbed_by_an_opaque_piece_percent": 43, "daylight_through_a_10_nm_film_percent": 29, "width_of_hyperbolic_range_eV": 0.0, "absorption_of_a_small_sphere_in_water_um2_per_um3": {"400 to 700 nm": 13, "700 to 1350 nm": 8.2}, "mean_interband_ε2_from_800_to_2500_nm": 32}, "structure": {"origin_choice": 2, "cell": {"a": 5.989, "c": 8.385}, "sites": [["Ca", "2a", 0.75, 0.25, 0], ["Au", "2b", 0.75, 0.25, 0.5], ["Au", "2c", 0.25, 0.25, 0.1459], ["Al", "8j", 0.0012, 0.0012, 0.3215], ["Si", "2c", 0.25, 0.25, 0.8539]], "relaxed_in": "r²SCAN", "starting_structure": "a guess, made by putting other elements into another crystal's structure, and relaxing or resizing it with learned potentials"}, "ground_state": {"method": "r²SCAN", "program": "dft", "energy_above_hull_meV_per_atom": 0, "magnetic_order": "none"}, "notes_on_the_results": {"notes": ["The free electrons' plasma energy is 4.57 eV (4.8 across c and 4.0 along c). The plasmon is given for light polarised across c, where the crystal conducts best. That polarisation's ε₁ first rises through zero at 1.61 eV, but with an ε₂ of 13 that is too damped to count as a plasmon. The lowest zero that is sharp, or has little loss, is the plasmon at 14.11 eV.", "Up to 8 eV, the mean ε₂ of the transitions between bands has a local peak of 19 at 3.1 eV. For light polarised across c, the ε₂ of the transitions between bands is already over 1 at 0.3 eV, the lowest energy that is looked at, so no onset is given. A clear window, in which it stays under 1 just above the plasmon, is looked for only where the plasmon lies under 5 eV.", "At 633 nm, depending on the polarisation, it reflects 45% across c and 37% along c, a contrast of 9 points by the unrounded values.", "Between 0.5 and 5 eV, a small sphere of it in water absorbs with its most prominent peak at 1.76 eV, where its cross-section for each volume is 15 μm² per μm³ and ε is −2.2 + 8.5i for the polarisation that absorbs most. By 5 eV that cross-section has risen further, to 73. The sphere's plasmon needs ε₁ near −3.5 and a small ε₂.", "From 1.62 eV to 1.81 eV, ε₁ is negative for one polarisation and positive for another. But to count as hyperbolic it has to be larger in size than ε₂ in both, and no such range is 0.05 eV wide. Within that stretch it comes nearest at 1.77 eV, where ε is 2.5 + 13i across c and −1.7 + 8.5i along c."]}, "run_times": {"this_property": ["r²SCAN single point with independent-particle optics (16 atoms, 192 k-points, 48-point k-mesh for the optics, 164 bands, k·p interpolation between the k-points): 99 s on 4 vCPUs (AMD EPYC)."]}}